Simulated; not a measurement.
{"formula": "Ba3LaS4", "space_group": "P2/c", "property": "Bader charges", "method": {"name": "r²SCAN+rVV10, with Bader's analysis of the density", "program": "our DFT code", "known_error": "In our tests on over 100 crystals, our DFT code's and VASP's mean charges of an element differed by 0.01 e in the median, and by about 0.3 e at most, in perchlorates, where our DFT code's match a calculation with all the electrons."}, "notes": ["A Bader charge is not an oxidation state: in a salt it's usually smaller, and in an alloy it also counts how the atoms share the space.", "Our own script averages the atoms' charges, and gives any maximum of the density on a bond between two like atoms of a non-metal or metalloid to those atoms.", "Electrons between the atoms, as in an electride, count as an atom's unless the density has a maximum there."], "structure": {"cell": {"a": 7.665, "b": 8.827, "c": 7.601, "beta": 109.54}, "sites": [["Ba", "2e", 0, 0.1236, 0.25], ["Ba", "2e", 0, 0.6241, 0.25], ["Ba", "2f", 0.5, 0.376, 0.25], ["La", "2f", 0.5, 0.8767, 0.25], ["S", "4g", 0.2599, 0.361, 0.5128], ["S", "4g", 0.271, 0.1153, 0.9983]], "relaxed_in": "r²SCAN+rVV10", "starting_structure": "a calculated one from the Alexandria database"}, "values": {"mean_charges_e": {"Ba": 1.37, "La": 1.82, "S": -1.48}, "mean_basin_volumes_Å3": {"Ba": 27.6, "La": 23.0, "S": 34.2}}, "ground_state": {"method": "r²SCAN+rVV10", "program": "our DFT code", "energy_above_hull_meV_per_atom": 30, "magnetic_order": "none"}, "run_times": {"this_property": ["Our DFT code, r²SCAN+rVV10 single point with Bader charges (16 atoms, 192 k-points): 23 s on 16 vCPUs (AMD EPYC)."]}}